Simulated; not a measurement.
{"formula": "C3H4Cl2N4O4", "space_group": "Cc", "property": "electric field gradients and quadrupole couplings", "method": {"name": "r²SCAN+rVV10", "program": "dft", "known_error": "In our tests on 74 crystals, 83 quadrupole couplings of various elements lay typically 10% from the measured ones, and within 25% four times in five, though small ones can be far off."}, "notes": ["The gradients are for atoms at rest. Vzz is the tensor's principal value of largest size. A coupling is the size of eQVzz/h, for the isotope's tabulated quadrupole moment Q (Stone, IAEA, INDC(NDS)-0833, 2021). A site's number counts its element's sites in the structure's order.", "Our tests had no ²H, and no ¹⁴N in a molecule. Where water or a CH₃, NH₃ or NH₄ group turns, a measured coupling is an average, and can be far smaller.", "The remaining notes are on the crystal's structure and ground state.", "In a crystal of molecules, the gap in r²SCAN+rVV10 was typically 35 to 45% narrower than by G₀W₀ in our tests."], "caution": "Some of these results are doubtful; see the notes after them.", "values": {"sites": {"C1": {"Vzz_1e21_V_per_m2": -1.35, "asymmetry": 0.82}, "C2": {"Vzz_1e21_V_per_m2": -2.48, "asymmetry": 0.12}, "C3": {"Vzz_1e21_V_per_m2": 3.73, "asymmetry": 0.16}, "H1": {"Vzz_1e21_V_per_m2": 2.75, "asymmetry": 0.09, "isotope": "2H", "quadrupole_coupling_size_MHz": 0.19, "highest_NQR_line_MHz": 0.147}, "H2": {"Vzz_1e21_V_per_m2": 2.81, "asymmetry": 0.1, "isotope": "2H", "quadrupole_coupling_size_MHz": 0.194, "highest_NQR_line_MHz": 0.151}, "H3": {"Vzz_1e21_V_per_m2": 2.69, "asymmetry": 0.07, "isotope": "2H", "quadrupole_coupling_size_MHz": 0.186, "highest_NQR_line_MHz": 0.143}, "H4": {"Vzz_1e21_V_per_m2": 3.2, "asymmetry": 0.2, "isotope": "2H", "quadrupole_coupling_size_MHz": 0.221, "highest_NQR_line_MHz": 0.177}, "O1": {"Vzz_1e21_V_per_m2": -21.9, "asymmetry": 0.54, "isotope": "17O", "quadrupole_coupling_size_MHz": 13.6, "highest_NQR_line_MHz": 3.88}, "O2": {"Vzz_1e21_V_per_m2": -21.4, "asymmetry": 0.58, "isotope": "17O", "quadrupole_coupling_size_MHz": 13.2, "highest_NQR_line_MHz": 3.76}, "O3": {"Vzz_1e21_V_per_m2": -22.2, "asymmetry": 0.59, "isotope": "17O", "quadrupole_coupling_size_MHz": 13.8, "highest_NQR_line_MHz": 3.9}, "O4": {"Vzz_1e21_V_per_m2": -21.7, "asymmetry": 0.62, "isotope": "17O", "quadrupole_coupling_size_MHz": 13.4, "highest_NQR_line_MHz": 3.79}, "N1": {"Vzz_1e21_V_per_m2": -8.01, "asymmetry": 0.38, "isotope": "14N", "quadrupole_coupling_size_MHz": 3.96, "highest_NQR_line_MHz": 3.35}, "N2": {"Vzz_1e21_V_per_m2": -1.56, "asymmetry": 0.16, "isotope": "14N", "quadrupole_coupling_size_MHz": 0.771, "highest_NQR_line_MHz": 0.608}, "N3": {"Vzz_1e21_V_per_m2": -1.26, "asymmetry": 0.43, "isotope": "14N", "quadrupole_coupling_size_MHz": 0.622, "highest_NQR_line_MHz": 0.534}, "N4": {"Vzz_1e21_V_per_m2": 10.6, "asymmetry": 0.21, "isotope": "14N", "quadrupole_coupling_size_MHz": 5.22, "highest_NQR_line_MHz": 4.18}, "Cl1": {"Vzz_1e21_V_per_m2": 45.9, "asymmetry": 0.09, "Vzz_axis": "towards a neighbouring N", "isotope": "35Cl", "quadrupole_coupling_size_MHz": 90.6, "highest_NQR_line_MHz": 45.4}, "Cl2": {"Vzz_1e21_V_per_m2": 40.8, "asymmetry": 0.06, "Vzz_axis": "towards a neighbouring C", "isotope": "35Cl", "quadrupole_coupling_size_MHz": 80.5, "highest_NQR_line_MHz": 40.3}}}, "structure": {"cell": {"a": 5.901, "b": 16.4, "c": 8.336, "beta": 100.32}, "sites": [["C", "4a", 0, 0.0877, 0], ["C", "4a", 0.1392, 0.1495, 0.1118], ["C", "4a", 0.1644, 0.1327, 0.7572], ["H", "4a", 0.0791, 0.1357, 0.6305], ["H", "4a", 0.1828, 0.1947, 0.8039], ["H", "4a", 0.3351, 0.1056, 0.7638], ["H", "4a", 0.4338, 0.4629, 0.2798], ["O", "4a", 0.1717, 0.2938, 0.1205], ["O", "4a", 0.1929, 0.0873, 0.3726], ["O", "4a", 0.3566, 0.2585, 0.4844], ["O", "4a", 0.4341, 0.3178, 0.8246], ["N", "4a", 0.0206, 0.0837, 0.8443], ["N", "4a", 0.0485, 0.238, 0.0665], ["N", "4a", 0.0822, 0.1383, 0.2889], ["N", "4a", 0.3664, 0.455, 0.5772], ["Cl", "4a", 0.1888, 0.4787, 0.9537], ["Cl", "4a", 0.433, 0.1438, 0.1228]], "relaxed_in": "r²SCAN+rVV10", "starting_structure": "a measured one from the Crystallography Open Database"}, "ground_state": {"method": "r²SCAN+rVV10", "program": "dft", "energy_above_hull_meV_per_atom": 662, "magnetic_order": "none"}, "notes_on_the_results": {"notes": ["By Löwdin's projections, Cl1's p orbital along the axis of Vzz holds 1.11 electrons, and the two across it 1.95 each on average; Cl2's p orbital along the axis of Vzz holds 1.19 electrons, and the two across it 1.92 each on average. These counts move charge from anions to cations, so they compare only between sites with like neighbours, and to about 0.03 electron. In our tests such counts followed large changes of a gradient, but not always those of about 10%.", "Where the asymmetry is near 1, Vzz's sign and axis say little."]}, "run_times": {"this_property": ["r²SCAN+rVV10 single point with electric field gradients (34 atoms, 108 k-points): 22 s on 16 vCPUs (AMD EPYC).", "r²SCAN+rVV10 single point (34 atoms, 108 k-points): 30 s on 16 vCPUs (AMD EPYC).", "Together these used 14 vCPU-minutes."]}}